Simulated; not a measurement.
{"formula": "Rb5US6", "space_group": "C2/m", "property": "magnetic ground state among collinear orders", "method": {"name": "r²SCAN+rVV10", "program": "dft", "known_error": "On compounds of Ce, Yb and the actinides in our tests, it told rightly whether a magnet has a net moment or is an antiferromagnet in 29 of 41, and gave moments to 30 of 43 that have no magnetic order. Its competing phases and elements may have used any of our builds. Put on one zero, their energies agreed within 0.13 meV per atom in nine of ten, but about one magnetic run in fifty ended in another state."}, "notes": ["The moments are spins alone, and a site's is that within a sphere whose radius is about 0.4 of its atom's shortest bond.", "A label such as S1 counts that element's sites, in the structure's order.", "The values with spin–orbit coupling rest on a further run, with no atom moved and the spins started along c. All the others leave it out.", "r²SCAN+rVV10 can give a metal moments that are too large, or that the real one lacks, and can choose the wrong order."], "caution": "Some of these results are doubtful; see the notes after them.", "values": {"magnetic_order": "ferromagnetic", "kind_of_order_is_decided_in_this_method": true, "net_moment_μB_per_formula_unit": 1.0, "magnetisation_T": 0.03, "site_moments_μB": {"U": -0.2, "S1": 0.17, "S2": 0.13}, "spin_polarisation_at_fermi_level_percent": -99, "whole_band_gap_of_the_insulating_spin_eV": 1.53, "with_spin_orbit": {"sizes_of_spin_moments_μB": {"U": 0.17, "S": 0.14}, "net_spin_moment_μB_per_formula_unit": 1.0}, "without_it_on_the_same_k_points": {"sizes_of_spin_moments_μB": {"U": 0.2, "S": 0.14}, "net_spin_moment_μB_per_formula_unit": 1.0}, "list_of_orders": [{"order": "parallel spins", "energy_meV_per_magnetic_atom": 0}, {"order": "spins opposed in none of the U–U pairs at 7.67 Å and all at 7.86 Å", "energy_meV_per_magnetic_atom": 7.9}, {"order": "spins opposed in none of the U–U pairs at 7.67 Å and 3/4 at 7.86 Å", "energy_meV_per_magnetic_atom": 9.1}, {"order": "spins opposed in all of the U–U pairs at 7.67 Å and none at 7.86 Å", "energy_meV_per_magnetic_atom": 9.3}]}, "structure": {"cell": {"a": 7.958, "b": 13.545, "c": 7.667, "beta": 110.32}, "sites": [["Rb", "2a", 0, 0, 0], ["Rb", "4g", 0, 0.3181, 0], ["Rb", "4h", 0, 0.164, 0.5], ["U", "2d", 0, 0.5, 0.5], ["S", "4i", 0.3116, 0, 0.7107], ["S", "8j", 0.2019, 0.3654, 0.7049]], "relaxed_in": "r²SCAN+rVV10", "starting_structure": "a calculated one from the Alexandria database"}, "ground_state": {"method": "r²SCAN+rVV10", "program": "dft", "energy_above_hull_meV_per_atom": 70}, "notes_on_the_results": {"notes": ["By their coarse meshes of k-points, the list's energies can be several meV off.", "The polarisation is averaged over about 0.1 eV, and is negative since it favours the minority spin.", "This is the lowest state found from eight collinear starts. The list's distances and energies, per U, are from rougher runs with fewer k-points, on the structure relaxed from parallel spins. With the full k-points, and relaxed only where that promised a gain, the best other state lies 8.1 meV per U higher. The list leaves out further states, from +10.4 up.", "The ground state's Fermi level lies about 0.2 eV below a gap of about 1.1 eV, with 1 hole between them for every 12 atoms. It is a half-metal, with its gap in the majority spin."]}}